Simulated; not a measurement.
{"formula": "C12H9F3N2Si", "space_group": "P-1", "property": "spin–orbit splittings at the band edges", "method": {"name": "r²SCAN with spin–orbit coupling", "program": "dft", "known_error": "In our tests on 11 semiconductors with no atom heavier than tellurium, r²SCAN's split-off energies were typically 5% under the measured ones (in Carrier and Wei, arXiv:cond-mat/0403409), while its gaps are usually too narrow, and its spin splittings have had only one test against measurement (Sakano et al., arXiv:1205.3005)."}, "notes": ["The bands, and so the gap, were made self-consistent with spin–orbit coupling, with no atom moved.", "The crystal has an inversion, which with time reversal keeps every level twofold, so no band's spins are split.", "Coordinates of k are in the reciprocal axes of the conventional cell."], "caution": "The crystal's structure or ground state is in some doubt; see the notes after the results.", "values": {"r²SCAN_gap_without_the_coupling_eV": 1.76, "r²SCAN_gap_with_the_coupling_eV": 1.76, "valence_top_at": "zone-boundary point k = (0, 0.5, 0)", "conduction_bottom_at": "zone-boundary point k = (0.5, 0, 0)", "valence_spin_splitting_meV": 0, "valence_spin_splitting_coefficient_α_eV_Å": 0, "conduction_spin_splitting_meV": 0, "conduction_spin_splitting_coefficient_α_eV_Å": 0}, "structure": {"cell": {"a": 7.782, "b": 8.293, "c": 9, "alpha": 78.97, "beta": 70.71, "gamma": 84.13}, "sites": [["N", "2i", 0.1133, 0.3303, 0.1336], ["N", "2i", 0.1666, 0.4727, 0.1198], ["H", "2i", 0.08, 0.4269, 0.4066], ["H", "2i", 0.0916, 0.9244, 0.8025], ["H", "2i", 0.1168, 0.697, 0.3242], ["H", "2i", 0.2943, 0.0418, 0.5382], ["H", "2i", 0.3073, 0.9282, 0.2975], ["H", "2i", 0.3118, 0.7612, 0.0248], ["H", "2i", 0.3736, 0.3275, 0.4458], ["H", "2i", 0.5083, 0.3932, 0.6184], ["H", "2i", 0.4698, 0.1435, 0.2433], ["Si", "2i", 0.2374, 0.2148, 0.9225], ["C", "2i", -0.0021, 0.7383, 0.7137], ["C", "2i", 0.0048, 0.674, 0.5785], ["C", "2i", 0.0988, 0.8737, 0.6984], ["C", "2i", 0.1145, 0.7436, 0.4297], ["C", "2i", 0.2126, 0.9396, 0.5485], ["C", "2i", 0.2206, 0.8755, 0.4146], ["C", "2i", 0.2878, 0.5261, 0.9676], ["C", "2i", 0.3394, 0.4192, 0.8557], ["C", "2i", 0.3559, 0.6823, 0.935], ["C", "2i", 0.4626, 0.4737, 0.7068], ["C", "2i", 0.4781, 0.7344, 0.7847], ["C", "2i", 0.469, 0.369, 0.3287], ["F", "2i", 0.0344, 0.1901, 0.9278], ["F", "2i", 0.3048, 0.0752, 0.0429], ["F", "2i", 0.3403, 0.1365, 0.7614]], "relaxed_in": "r²SCAN+rVV10", "starting_structure": "a measured one from the Crystallography Open Database"}, "ground_state": {"method": "r²SCAN+rVV10", "program": "dft", "energy_above_hull_meV_per_atom": 273, "magnetic_order": "none"}, "notes_on_the_results": {"notes": ["Without the coupling, neither edge is a threefold level that lies clear of the other bands, so no split-off energy is given.", "The remaining notes are on the crystal's structure and ground state.", "Its volume ends 10% smaller than in the measured structure from which it began. The calculation leaves out thermal and zero-point expansion.", "In our tests on crystals of molecules, so narrow a gap in r²SCAN+rVV10 was typically 25 to 40% narrower than HSE06's, which may itself be too narrow."]}, "run_times": {"this_property": ["r²SCAN single point, 2 runs (54 atoms): 23 s (3×3×3 k-mesh) and 32 s (80 k-points) on 16 vCPUs (Intel Xeon).", "r²SCAN single point with band energies, 2 runs (54 atoms, 3×3×3 k-mesh): 22 s (bands at 53 k-points) and 27 s (bands at 85 k-points) on 16 vCPUs (Intel Xeon).", "r²SCAN+SOC single point with band energies (54 atoms, 3×3×3 k-mesh, with a search for the band edges over many further k-points): 45 s on 16 vCPUs (Intel Xeon).", "Together these used 40 vCPU-minutes."]}}